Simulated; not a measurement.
{"formula": "CuZn2F6", "space_group": "Pnnm", "property": "Bader charges", "method": {"name": "r²SCAN+U (U = 3 eV on Cu), with Bader's analysis of the density", "program": "our DFT code", "known_error": "In our tests on over 100 crystals, our DFT code's and VASP's mean charges of an element differed by 0.01 e in the median, and by about 0.3 e at most, in perchlorates, where our DFT code's match a calculation with all the electrons."}, "notes": ["A Bader charge is not an oxidation state: in a salt it's usually smaller, and in an alloy it also counts how the atoms share the space.", "Our own script averages the atoms' charges, and gives any maximum of the density on a bond between two like atoms of a non-metal or metalloid to those atoms.", "The remaining notes are on the crystal's structure and ground state.", "In our tests on five chlorides and bromides, the gap in r²SCAN with a U was up to 1.5 eV too narrow. We have tested no fluoride, whose gap may be several eV too narrow.", "r²SCAN+U can choose the wrong magnetic order, or give one to a crystal that really has none."], "caution": "The crystal's structure or ground state is in some doubt; see the notes after the results.", "values": {"mean_charges_e": {"Cu": 1.45, "Zn": 1.53, "F": -0.75}, "mean_basin_volumes_Å3": {"Cu": 8.8, "Zn": 8.8, "F": 13.7}}, "structure": {"cell": {"a": 4.731, "b": 5.186, "c": 8.841}, "sites": [["Cu", "2a", 0, 0, 0], ["Zn", "4f", 0, 0.5, 0.1883], ["F", "4g", 0.1917, 0.3185, 0], ["F", "8h", 0.2383, 0.8248, 0.1706]], "relaxed_in": "r²SCAN+U (U = 3 eV on Cu)", "starting_structure": "a calculated one from the Alexandria database"}, "ground_state": {"method": "r²SCAN+U", "program": "our DFT code", "energy_above_hull_meV_per_atom": 37, "magnetic_order": "ferromagnetic", "kind_of_order_is_decided_in_this_method": false}, "notes_on_the_results": {"notes": ["The remaining notes are on the crystal's structure and ground state.", "The crystal's relaxation began in space group P2_1/c with 18 atoms in the primitive cell, and ended within 0.03 Å of the higher symmetry of space group Pnnm.", "Another structure of this formula, one from Alexandria in space group P4_2/mnm, lies 24 meV per atom below the crystal.", "The magnetic order is undecided, since the lowest states are too close to rank with confidence."]}, "run_times": {"this_property": ["Our DFT code, r²SCAN+U single point with Bader charges (18 atoms, 192 k-points, spin-polarised): 54 s on 16 vCPUs (AMD EPYC)."]}}